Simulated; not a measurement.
{"formula": "AuSb2F12", "space_group": "P-1", "property": "relaxed structure and formation energy", "method": {"name": "r²SCAN+rVV10", "program": "dft", "known_error": "On crystals of molecules or chains in our tests, it missed measured formation enthalpies by 0.07 eV per atom and volumes by 3% on average; but in 131 F-rich crystals, r²SCAN+rVV10, mostly without a U, made every volume smaller than the measured one, by 6% on average. Its competing phases and elements may have used any of our builds. Put on one zero, their energies agreed within 0.13 meV per atom in nine of ten, but about one magnetic run in fifty ended in another state."}, "notes": ["A learned potential took the relaxation's first steps, and DFT finished it. No distortion of lower symmetry was looked for, except any that an order of spins or orbitals brings, so the crystal may be unstable against one.", "The values with spin–orbit coupling rest on a further run, with no atom moved and the spins started along c. All the others leave it out.", "The hull is built from a list of measured and predicted phases of these elements, in the same method. Most of those were relaxed by a learned potential and then loosely by DFT, which in a few left the potential's cell as it was.", "In our tests the cohesive energies of 22 transition metals missed by 0.4 eV per atom on average, and a compound carries its elements' errors in proportion.", "A label such as F1 counts that element's sites, in the structure's order.", "The formation energy is relative to fcc Au, rhombohedral Sb and F₂ molecules.", "Our list of phases has no other structure of this formula, so none was compared.", "Its gap is called direct or indirect in the zone of the magnetic cell, which is twice as large as the crystal's primitive cell and folds its bands.", "Without a U, the gap in r²SCAN+rVV10 of a compound with moments on an open d shell can be several times too narrow.", "With spin–orbit coupling a gap in r²SCAN+rVV10 is usually too narrow, so it needn't be nearer the real one than the gap without.", "r²SCAN+rVV10 can choose the wrong magnetic order, or give one to a crystal that really has none."], "caution": "Some of these results are doubtful; see the notes after them.", "values": {"formation_energy_eV_per_atom": -2.173, "energy_above_hull_meV_per_atom": 0, "cohesive_energy_eV_per_atom": 3.51, "band_gap_eV": 1.61, "gap_is_direct": false, "least_direct_gap_eV": 1.63, "density_g_per_cm3": 5.32, "volume_Å3_per_atom": 13.91, "magnetic_order": "antiferromagnetic", "kind_of_order_is_decided_in_this_method": true, "net_moment_μB_per_formula_unit": 0.0, "formation_energy_with_spin_orbit_eV_per_atom": -2.168, "band_gap_with_spin_orbit_eV": 1.46, "dimensions_of_bonding": 1, "is_polar": false, "nearest_neighbours_Å": {"Sb–F": 1.85, "Au–F": 2.12}, "neighbours": {"Au": "6 F (2 at 2.12, 2 at 2.17 and 2 at 2.63 Å) [AuF₄ square, angles 86 to 94°; 2 more F at 3.01 Å]", "Sb": "6 F at 1.85 to 1.99 Å [SbF₆ octahedron, angles 82 to 99°]", "F1, F2 and F5": "1 Sb at 1.85 to 1.87 Å", "F3 and F4": "1 Sb at 1.98 to 1.99 Å and 1 Au at 2.12 to 2.17 Å (Sb–F–Au 123 to 135°)", "F6": "1 Sb at 1.88 Å and 1 Au at 2.63 Å (Sb–F–Au 146°)"}, "shortest_distances_of_other_pairs_Å": {"Au–Sb": 3.64}, "lowest_mixture_of_other_formulas": [{"formula": "Au3Sb3F22", "space_group": "Pc", "share_of_atoms": 0.533, "formation_energy_eV_per_atom": -1.976, "structure_is_from": "the Materials Project"}, {"formula": "SbF5", "space_group": "I4/m", "share_of_atoms": 0.457, "formation_energy_eV_per_atom": -2.438, "structure_is_by_analogy": true}, {"formula": "Au", "share_of_atoms": 0.009}], "energy_above_that_mixture_meV_per_atom": -5}, "structure": {"cell": {"a": 5.035, "b": 5.234, "c": 8.485, "alpha": 78.66, "beta": 90.27, "gamma": 72.53}, "sites": [["Au", "1a", 0, 0, 0], ["Sb", "2i", 0.2452, 0.5387, 0.7251], ["F", "2i", 0.1247, 0.2431, 0.2741], ["F", "2i", 0.1559, 0.2852, 0.6258], ["F", "2i", 0.1864, 0.3148, 0.9331], ["F", "2i", 0.3222, 0.7634, 0.8718], ["F", "2i", 0.3296, 0.7577, 0.5455], ["F", "2i", 0.379, 0.6736, 0.225]], "relaxed_in": "r²SCAN+rVV10", "before_relaxation": {"source": "a guess, made by putting other elements into another crystal's structure, and relaxing or resizing it with learned potentials", "space_group": "P-1", "cell": {"a": 5.31, "b": 5.396, "c": 8.766, "alpha": 76.99, "beta": 87.95, "gamma": 68.07}, "sites": [["Au", "1a", 0, 0, 0], ["Sb", "2i", 0.2399, 0.5148, 0.7304], ["F", "2i", 0.1293, 0.2692, 0.2635], ["F", "2i", 0.1742, 0.2648, 0.6366], ["F", "2i", 0.2009, 0.2775, 0.9362], ["F", "2i", 0.2958, 0.7262, 0.8773], ["F", "2i", 0.2989, 0.7488, 0.5548], ["F", "2i", 0.3847, 0.6968, 0.2267]]}}, "notes_on_the_results": {"notes": ["The lowest orders that were compared lie within 1 meV per magnetic atom of each other, so in this method the crystal would order only below about 10 K, if at all, unless other pairs of spins couple more strongly.", "Through its 6 F, Au shares corners with 6 Sb. Through its 6 F, Sb shares corners with 3 Au.", "The strongest bonds, judged by their lengths, form chains, and the shortest contact between those is Au–F at 2.63 Å.", "Its band edges weren't searched for again with spin–orbit coupling, so its gap with that may be too wide."]}, "run_times": {"relaxation_and_ground_state": ["The learned potential PET-MAD, first guess at the structure, which DFT may not use (15 atoms): 11 s on 4 vCPUs (Intel Xeon).", "r²SCAN+rVV10 single point, 16 runs (spin-polarised): from 5 s (15 atoms, 32 k-points, light settings) to 16 s (15 atoms, 90 k-points, light settings) on 16 vCPUs (AMD EPYC), summing to 2.6 min.", "r²SCAN+rVV10 single point (15 atoms, 32 k-points, light settings): 7 s on 4 vCPUs (AMD EPYC).", "r²SCAN+rVV10 relaxation, 6 runs (spin-polarised): from 16 s (30 atoms, 36 k-points, 2 steps) to 37 s (30 atoms, 96 k-points, 2 steps) on 16 vCPUs (AMD EPYC), summing to 2.7 min.", "r²SCAN+rVV10 single point with band energies, 3 runs (30 atoms, spin-polarised): from 16 s (18 k-points, bands at 13 k-points) to 77 s (96 k-points, bands at 117 k-points) on 16 vCPUs (AMD EPYC), summing to 2.6 min.", "r²SCAN+rVV10+SOC single point with band energies (30 atoms, 18 k-points, bands at 13 k-points): 4.7 min on 16 vCPUs (AMD EPYC).", "Together these used 3.4 vCPU-hours."]}}